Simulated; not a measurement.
{"formula": "Mg2Pt4Cu3", "space_group": "C2/m", "property": "electric field gradients and quadrupole couplings", "method": {"name": "r²SCAN", "program": "dft", "known_error": "These runs use's own PAW data, which differ from the ground state's."}, "notes": ["The gradients are for atoms at rest. Vzz is the tensor's principal value of largest size. A coupling is the size of eQVzz/h, for the isotope's tabulated quadrupole moment Q (Stone, IAEA, INDC(NDS)-0833, 2021). A site's number counts its element's sites in the structure's order.", "Spin–orbit coupling is left out, which can move the gradients at and beside Pt. In our tests it moved some heavy elements' by next to nothing, and Bi's in Bi₂Se₃ by over half.", "At Mg, Cu1 and Cu2, a coarser mesh of k-points may change the gradient by up to a quarter, or by 0.04 × 10²¹ V/m² where it is small."], "caution": "Some of these results are doubtful; see the notes after them.", "values": {"sites": {"Mg": {"Vzz_1e21_V_per_m2": 0.83, "asymmetry": 0.87, "isotope": "25Mg", "quadrupole_coupling_size_MHz": 3.98, "highest_NQR_line_MHz": 1.08}, "Pt1": {"Vzz_1e21_V_per_m2": 8.62, "asymmetry": 0.77, "Vzz_axis": "at 28° to its shortest bond (to Cu)"}, "Pt2": {"Vzz_1e21_V_per_m2": 16.3, "asymmetry": 0.04, "Vzz_axis": "at 44° to its shortest bond (to Mg)"}, "Cu1": {"Vzz_1e21_V_per_m2": -2.56, "asymmetry": 0.19, "isotope": "63Cu", "quadrupole_coupling_size_MHz": 13.6, "highest_NQR_line_MHz": 6.84}, "Cu2": {"Vzz_1e21_V_per_m2": 1.27, "asymmetry": 0.73, "isotope": "63Cu", "quadrupole_coupling_size_MHz": 6.75, "highest_NQR_line_MHz": 3.66}}}, "structure": {"cell": {"a": 8.4, "b": 3.934, "c": 8.102, "beta": 107.29}, "sites": [["Mg", "4i", 0.3263, 0, 0.777], ["Pt", "4i", 0.014, 0, 0.3397], ["Pt", "4i", 0.3374, 0, 0.1123], ["Cu", "2a", 0, 0, 0], ["Cu", "4i", 0.3432, 0, 0.4468]], "relaxed_in": "r²SCAN", "starting_structure": "a calculated one from the Alexandria database"}, "ground_state": {"method": "r²SCAN", "program": "dft", "energy_above_hull_meV_per_atom": 59, "magnetic_order": "none"}, "notes_on_the_results": {"notes": ["By Löwdin's projections in the DFT code, Pt1's d orbitals hold 9.28 electrons, and dxy + dx²−y² − (dxz + dyz)/2 − dz² is −0.06, with z along the axis of Vzz; Pt2's d orbitals hold 9.29 electrons, and dxy + dx²−y² − (dxz + dyz)/2 − dz² is −0.10, with z along the axis of Vzz. These counts move charge from anions to cations, so they compare only between sites with like neighbours, and to about 0.03 electron. A positive imbalance makes Vzz more positive, but uneven p orbitals, which aren't counted, often outweigh it.", "The gradient at Pt1 and Pt2 is what is left of large parts that cancel.", "We haven't compared a gradient at Pt1 and Pt2 with measurement, so the known error doesn't cover it.", "Where the asymmetry is near 1, Vzz's sign and axis say little."]}, "run_times": {"this_property": ["r²SCAN single point with electric field gradients (9 atoms, 3,456 k-points): 40 s on 16 vCPUs (Intel Xeon).", "r²SCAN single point with electric field gradients on a coarser k-mesh as a check (9 atoms, 1,536 k-points): 2.6 min on 4 vCPUs (Intel Xeon).", "r²SCAN single point (9 atoms, 768 k-points): 26 s on 16 vCPUs (AMD EPYC).", "Together these used 28 vCPU-minutes."]}}